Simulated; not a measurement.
{"formula": "MgZnO2", "space_group": "Pmc2_1", "property": "vacancy", "of": {"defect": "Zn vacancy", "charge": 0}, "method": {"name": "r²SCAN supercell, relaxed in a fixed cell", "program": "dft", "known_error": "In 25 pure metals the vacancy's energy was 0.3 eV from the measured one on average and up to 1.1 eV off, and five vacancies other than O's in compounds with a gap were 0.2 to 1.1 eV too low; no alloy or metallic compound was checked, and of magnetic compounds only two oxides, whose O vacancies were 0.3 and 0.9 eV too high."}, "notes": ["It is in a supercell of 64 atoms that repeats every 10.0 Å.", "In the compound the chemical potential of Zn is at most its element's, and wherever it is lower, the vacancy costs less by as much.", "Only the neutral defect was calculated, though in a crystal with a gap a charged one may cost less.", "The remaining notes are on the crystal's structure and ground state.", "The gap in r²SCAN is typically 20 to 30% too narrow, by our tests."], "caution": "Some of these results are doubtful; see the notes after them.", "values": {"formation_energy_with_its_atom_put_in_its_element_eV": 6.72, "the_same_with_no_atom_moved_eV": 7.21, "element_as": "hcp Zn (space group P6_3/mmc)", "change_of_net_moment_muB": 2.0}, "structure": {"cell": {"a": 3.265, "b": 5.614, "c": 5.153}, "sites": [["Mg", "2a", 0, 0.1706, 0], ["Zn", "2b", 0.5, 0.3329, 0.5002], ["O", "2a", 0, 0.1638, 0.6163], ["O", "2b", 0.5, 0.3324, 0.1146]], "relaxed_in": "r²SCAN", "starting_structure": "an ordered model of a disordered alloy, made by putting other elements into a structure from the Materials Project or the Crystallography Open Database and relaxing it with the learned potential PET-OMat"}, "ground_state": {"method": "r²SCAN", "program": "dft", "energy_above_hull_meV_per_atom": 51, "magnetic_order": "none"}, "notes_on_the_results": {"notes": ["Relaxing moves the nearest atoms: 4 O by 0.22 Å outwards on average.", "The crystal's gap in r²SCAN is 2.66 eV, and the vacancy leaves 2.0 empty states about 0.2 eV above the valence band. Its filled levels lie up to about 0.2 eV above the valence band.", "Many real oxides, nitrides and halides trap a hole on one or two anions beside a cation's vacancy, and a functional without exact exchange tends to spread it. So such a vacancy's empty levels may lie much deeper in the gap, and nothing here shows that it is a shallow acceptor.", "A learned potential (PET-OMat) gave DFT its first guess, and found no other low minimum by pushing the atoms around this vacancy. Four further starting structures for DFT had a new bond between two of the vacancy's anions. Those gave no clearly lower form. Also relaxed: the same site from a starting structure with bonded anions, 1.06 eV higher (its largest move is O's 1.15 Å, its shortest new contact is O–O at 1.53 Å and its highest filled level lies about 0.5 eV above the valence band); the same site from a starting structure with bonded anions, 1.13 eV higher (its largest move is O's 0.93 Å, its shortest new contact is O–O at 1.51 Å and its highest filled level lies about 0.7 eV above the valence band); the same site from a starting structure with bonded anions, 1.33 eV higher (its largest move is O's 1.31 Å, its shortest new contact is O–O at 1.54 Å and its highest filled level lies about 0.6 eV above the valence band); the same site from a starting structure with bonded anions, 1.50 eV higher."]}, "run_times": {"this_property": ["The learned potential PET-OMat, relaxations of a supercell with a vacancy (63 atoms, 1 defect position): 33 s on 16 vCPUs (AMD EPYC).", "r²SCAN relaxation in a fixed cell, 7 runs (2×2×2 k-mesh): from 20 s (64 atoms, 5 steps) to 43 s (63 atoms, spin-polarised, 4 steps) on 16 vCPUs (AMD EPYC), summing to 3.6 min.", "r²SCAN single point, 14 runs (63 atoms, spin-polarised): from 21 s (2×2×2 k-mesh) to 82 s (3×3×3 k-mesh) on 16 vCPUs (AMD EPYC), summing to 8.4 min.", "r²SCAN single point, 2 runs (8 atoms): 5 s (64 k-points) and 8 s (216 k-points) on 4 vCPUs (Intel Xeon).", "Together these used 3.4 vCPU-hours.", "Its runs, timed or not, include those on the perfect crystal, but not any shared ones behind its element's energy."]}}